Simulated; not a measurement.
{"property": "migration barrier of a dopant or an impurity", "host": "ZrN", "host_structure": "rock-salt", "guest": "F", "defect": "interstitial F", "definition": "The highest point of the lowest path that was found on which the guest can travel without end in at least one direction, counted from the defect's lowest form (a form is a relaxed local minimum). As for diffusion in equilibrium, the path needn't pass through that form, though a guest that starts there has to get out of it first. The guest may take a host atom's site while that atom stays beside it (within 3.3 Å for the lowest form, unless the path has a lower one, and about 4.7 Å on the way). It leaves out the energy to form the defect, and any trapping at others.", "method": "Plane-wave PAW DFT in our DFT code, on the host's r²SCAN lattice, with the supercell fixed and all atoms free. Forms were relaxed from many starts and joined by climbing-image elastic bands, in r²SCAN at 420 eV, in 128 sites with 2×2×2 k-points. In all it took 24 relaxations and 14 bands in r²SCAN. r²SCAN's barrier is from single points on the deciding structures, at 520 eV with 4×4×4 k-points. It has no spin polarisation. There is no zero-point, thermal, spin–orbit or added dispersion term.", "known_errors": "r²SCAN missed 13 measured barriers of H, C, N and O in elemental metals by 0.18 eV on average (at worst 0.60 too high). No compound was checked. The search can miss a lower form or path. A second one, with other random starts and twice the effort, moved 3 of 97 barriers by over 0.1 eV. VASP, on the same structures, came within 0.02 eV of 18 r²SCAN barriers of closed-shell defects in hosts with a gap, on average, and 0.11 at worst.", "migration_barrier_eV": {"r2SCAN": 1.77}, "r2SCAN_barrier_is_for_travel": "in all three dimensions", "directions": {"about": "These are r²SCAN's as relaxed, and those by extent count from form A. Directions and planes are in the conventional cell, and stand for their equivalents, which together may span more dimensions than one path does. All but the lowest had a lighter search, and so are upper bounds.", "r2SCAN_barriers_by_extent_of_travel_eV": {"in all three dimensions": 1.79}}, "path": {"about": "Structures and energies here are r²SCAN's as relaxed, before the final single points, and energies count from form A. A letter stands for all of a form's copies by symmetry, and a hop may be taken either way. Up to five of the lowest forms are listed, with those on the path. Other atoms than those named may lie well off their sites.", "forms": {"A": {"r2SCAN_energy_eV": 0.0, "is": "F between the sites. Nearest to the guest are 4 Zr at 2.10 Å and 4 N at 2.24 Å."}, "B": {"r2SCAN_energy_eV": 1.15, "is": "F 0.7 Å from a site of N, with a displaced N atom 2.3 Å from it. Nearest to the guest are 3 Zr at 2.18 Å, 1 N at 2.31 Å and 3 N at 2.72 Å."}, "C": {"r2SCAN_energy_eV": 3.21, "is": "F 0.3 Å from a site of N, with a displaced N atom 2.5 Å from it. Nearest to the guest are 4 Zr at 2.28 to 2.52 Å, 1 N at 2.45 Å and 2 Zr at 2.76 Å."}, "D": {"r2SCAN_energy_eV": 4.11, "is": "F on a site of N, with a displaced N atom 3.1 Å from it. Nearest to the guest are 6 Zr at 2.40 to 2.58 Å."}, "E": {"r2SCAN_energy_eV": 11.6, "is": "F between the sites, with a displaced Zr atom 2.2 Å from it. Nearest to the guest are 3 Zr at 2.16 to 2.31 Å, 3 N at 2.30 to 2.34 Å, 1 Zr at 2.52 Å and 1 N at 2.64 Å."}}, "hops": [{"hop": 1, "between": ["A", "A"], "largest_moves": "F by 2.3 Å", "r2SCAN_energies_along_it_eV": [0.0, 0.3, 1.16, 1.79, 1.5, 0.69, 0.24, 0.0], "is_the_highest": true}], "a_sequence_of_hops_that_repeats": [1], "at_the_highest_saddle": "Nearest to the guest are 2 Zr at 1.97 Å and 2 N at 2.12 to 2.13 Å."}, "r2SCAN_as_relaxed_by_sites_in_the_supercell_eV": {"128": 1.79}, "structures": {"about": "The cells are the host's r²SCAN ones. The atoms are those within 4.5 Å of the guest, in Å from it, as r²SCAN relaxed them. The saddle needn't lie beside the lowest form.", "space_group": "Fm-3m (225)", "conventional_cell_ang": [[4.586, 0.0, 0.0], [0.0, 4.586, 0.0], [0.0, 0.0, 4.586]], "supercell_ang": [[0.0, 9.172, 9.172], [9.172, 0.0, 9.172], [9.172, 9.172, 0.0]], "lowest_form": ["F 0.00 0.00 0.00", "Zr 1.21 -1.21 -1.21", "Zr -1.21 -1.21 1.21", "Zr -1.21 1.21 -1.21", "Zr 1.21 1.21 1.21", "N -1.29 1.29 1.29", "N 1.29 1.29 -1.29", "N 1.29 -1.29 1.29", "N -1.29 -1.29 -1.29", "N 3.43 1.14 1.14", "N 1.14 1.14 3.43", "N 1.14 3.43 1.14", "N -1.15 -1.15 3.43", "N 3.43 -1.15 -1.15", "N -1.15 3.43 -1.15", "N 1.15 -3.44 -1.15", "N -1.15 -3.44 1.15", "N 1.15 -1.15 -3.44", "N -3.44 -1.15 1.15", "N -1.15 1.15 -3.44", "N -3.44 1.15 -1.15", "Zr -1.15 -3.46 -1.15", "Zr -1.15 -1.15 -3.46", "Zr -3.46 -1.15 -1.15", "Zr 3.46 -1.16 1.15", "Zr 1.15 -1.16 3.46", "Zr 3.46 1.15 -1.16", "Zr -1.16 1.15 3.46", "Zr 1.15 3.46 -1.16", "Zr -1.16 3.46 1.15", "Zr 1.15 -3.47 1.15", "Zr 1.15 1.15 -3.47", "Zr -3.47 1.15 1.15"], "highest_saddle": ["F 0.00 0.00 0.00", "Zr 1.40 0.00 -1.39", "Zr -1.39 0.00 1.40", "N -1.50 -0.02 -1.50", "N 1.50 0.02 1.50", "N 1.15 -2.25 -1.14", "N -1.14 -2.25 1.15", "N 1.15 2.25 -1.15", "N -1.15 2.25 1.15", "Zr -1.17 2.25 -1.17", "Zr 1.17 -2.25 1.17", "Zr -1.17 -2.25 -1.17", "Zr 1.18 2.25 1.18", "N 1.16 0.00 -3.51", "N -3.51 0.00 1.16", "N 3.51 0.00 -1.16", "N -1.16 0.00 3.51", "Zr -1.18 0.01 -3.53", "Zr -3.53 0.01 -1.18", "Zr 3.53 0.00 1.18", "Zr 1.18 0.00 3.53", "N -1.15 -2.29 -3.45", "N -3.45 -2.29 -1.15", "N -1.15 2.29 -3.45", "N -3.45 2.29 -1.15", "N 3.46 2.29 1.15", "N 1.15 2.29 3.46", "N 3.45 -2.29 1.15", "N 1.15 -2.29 3.45", "Zr 1.15 -2.30 -3.45", "Zr -3.45 -2.30 1.15", "Zr -3.46 2.30 1.15", "Zr 1.15 2.30 -3.46", "Zr 3.46 2.30 -1.15", "Zr -1.15 2.30 3.46", "Zr 3.46 -2.30 -1.15", "Zr -1.15 -2.30 3.46"]}, "warnings_in_any_run_including_those_set_aside": {"cutoff_below_recommended": "The cutoff of 420 eV is below the recommended 500 eV.", "neb_end_point": "The last end point is at least 1.128 eV higher than another geometry on the same side of the energy maximum, so the barrier from this end point is underestimated.", "changed_orbitals": "An atom's p, d or f electrons moved to other orbitals or atoms between two SCF runs."}, "run_times": ["a stretch of the search, which is many r²SCAN relaxations and elastic bands, in our DFT code, 3 runs (129 atoms): 3,040 to 6,126 s each on 16 vCPUs (AMD EPYC).", "r²SCAN single point, at the higher cutoff and on the finer mesh, in our DFT code, 2 runs (129 atoms): 354 to 355 s each on 16 vCPUs (AMD EPYC)."]}